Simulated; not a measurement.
{"formula": "CdSiP2", "space_group": "I-42d", "property": "point defect", "of": {"defect": "P on Cd's site"}, "method": {"name": "r²SCAN supercell at one k-point, searched from several starting structures in PBEsol, corrected for its size, and set against HSE06's band edges, with the energies of the states that are stable or nearly so from a larger supercell of 96 atoms", "program": "VASP 6.6.1, with our DFT code for the band edges and the permittivity, and pydefect 0.10.1 for the correction", "known_error": "This sort of defect wasn't checked systematically, but donors' levels deeper than 0.1 eV were 0.4 eV from measured ones on average, and anion vacancies' 0.6 eV; formation energies were 0.5 eV off for Schottky and Frenkel pairs, nearly all in halides, and a like calculation of neutral oxygen vacancies was 0.8 eV off; those tests had no larger supercell."}, "notes": ["Charges from +3 to −3 were calculated, in a supercell of 48 atoms whose images lie 10.4 Å apart. There, at one mean-value k-point, away from Γ, VASP relaxed 26 defect structures with PBEsol, and then, with r²SCAN, the best at each charge that the defect held. A relaxation stops, often at its first step in the second functional, once it is predicted to gain under 4 meV more in the first or 8 meV in the second, and that gain is counted. One that runs out of steps may have up to 50 meV left. The size correction (after Kumagai and Oba) uses a static permittivity of 11.8 to 12.3 by axis.", "The remaining notes are on the crystal's structure and ground state.", "The gap in r²SCAN is typically 20 to 30% too narrow, by our tests."], "caution": "Some of these results are doubtful; see the notes after them.", "values": {"host_band_gap_eV": 2.01, "stable_charges": [3, 2, 1, 0, -1], "transition_levels": [{"charges": "+3/+2", "above_valence_band_eV": 0.1, "below_conduction_band_eV": 1.91}, {"charges": "+2/+1", "above_valence_band_eV": 0.43, "below_conduction_band_eV": 1.58}, {"charges": "+1/0", "above_valence_band_eV": 1.02, "below_conduction_band_eV": 1.0}, {"charges": "0/-1", "above_valence_band_eV": 1.42, "below_conduction_band_eV": 0.59}], "formation_energy_with_fermi_level_at_valence_band_top_eV": {"+3": 0.6, "+2": 0.7, "+1": 1.13, "0": 2.15, "-1": 3.56, "-2": 5.92, "-3": 8.17}, "formation_energy_with_fermi_level_in_mid_gap_eV": 2.13, "growth_for_these_energies": {"favours_the_defect": "most", "chemical_potentials_from_elements_at_0_K_eV": {"P": -0.01, "Cd": -0.69}, "in_equilibrium_with": ["solid CdP₄ from the Materials Project", "solid SiP₂ from the Materials Project"]}, "opposite_growth": {"chemical_potentials_from_elements_at_0_K_eV": {"P": -0.58, "Cd": 0.0}, "in_equilibrium_with": ["elemental Cd", "elemental Si"], "adds_to_formation_energy_eV": 1.26}, "unpaired_electrons": {"+3": 0, "+2": 1, "+1": 0, "0": 1, "-1": 0}, "capture_of_a_carrier": {"charge_before": 0, "captures": "hole", "zero_phonon_line_eV": 1.02, "relaxation_energy_eV": 0.37, "mean_phonon_energy_meV": 25, "huang_rhys_factor": 15.1, "classical_barrier_to_nonradiative_capture_eV": 0.28, "emission_peak_if_radiative_eV": 0.64, "emission_width_at_300_K_eV": 0.34}}, "structure": {"cell": {"a": 5.694, "c": 10.482}, "sites": [["Cd", "4a", 0, 0, 0], ["Si", "4b", 0, 0, 0.5], ["P", "8d", 0.2962, 0.25, 0.125]], "relaxed_in": "r²SCAN", "starting_structure": "a calculated one from the Open Quantum Materials Database"}, "ground_state": {"method": "r²SCAN", "program": "our DFT code", "energy_above_hull_meV_per_atom": 0, "magnetic_order": "none"}, "notes_on_the_results": {"notes": ["Aligned by the mean electrostatic potential, HSE06's valence-band top lies 0.30 eV below r²SCAN's, and its conduction-band bottom 0.10 eV above r²SCAN's, whose gap is 1.61 eV with the supercell's settings. Unless it is said below, a deep level stays put while those edges move, so its depth changes by that edge's shift.", "With r²SCAN, VASP also relaxed the states that are stable or nearly so in a larger supercell, of 96 atoms whose images lie 13.2 Å apart, and corrected them likewise. That changed their energies by −0.07 eV at +3, +0.09 eV at +2, +0.21 eV at +1, +0.18 eV at 0, +0.17 eV at −1 and +0.08 eV at −2. The results include those changes, while the structures, the relaxation that follows a capture and any other state's energy are the first cell's. Counting from the valence-band top, the first cell alone gave (+2/+1) at 0.31 eV; (+1/0) at 1.04 eV; (0/−1) at 1.43 eV. A still larger cell might move (+2/+1) and the formation energy by up to as much again, either way.", "At a charge of +3, it has 4 P at 2.33 to 2.36 Å, where Cd had 4 P at 2.57 Å. At a charge of +2, with one unpaired electron and 70% of the atoms' spin on three P, it has 4 P at 2.35 to 2.55 Å, where Cd had 4 P at 2.57 Å. At a charge of +1, it has 4 P at 2.34 to 2.60 Å, where Cd had 4 P at 2.57 Å, and lies 0.3 Å off the site. At a charge of 0, with one unpaired electron and 69% of the atoms' spin on two P, it has 3 P at 2.26 to 2.61 Å, where Cd had 4 P at 2.57 Å (of which 1 P is now 2.78 Å away), and lies 0.4 Å off the site. At a charge of −1, it has 3 P at 2.21 to 2.68 Å, where Cd had 4 P at 2.57 Å (of which 1 P is now 3.09 Å away), and lies 0.7 Å off the site.", "At a charge of −3 it or the atoms near it can rearrange, but the best such structure that was found misses being stable by 0.58 eV where it comes nearest: it has 2 P at 2.18 to 2.69 Å and 1 Si at 2.24 Å, where Cd had 4 P at 2.57 Å (of which 2 P are now 2.96 to 3.37 Å away), and lies 1.3 Å off the site.", "At a charge of 0 the defect can capture a hole from the valence-band top, which frees 1.02 eV. The atoms then move, by 3.7 amu^½ Å in mass-weighted distance, and give 0.37 eV to phonons, so the emission peaks at 0.64 eV. Of that relaxation, 0.03 eV is the correction for the cell's size, mostly for the ions' polarisation beyond it. The motion and its forces are only those within the cell. By the forces that set off that motion, the phonons' mean energy is 25 meV, and so the Huang–Rhys factor is 15. That makes the band 0.23 eV wide at half its height in the cold, and 0.34 eV at 300 K. The two states' parabolas cross 0.28 eV up, which is the classical barrier to capture without light. Any error in HSE06's gap passes into these energies. Stiff modes rule the phonons' mean energy, so the Huang–Rhys factor is a lower bound. In our tests in GaN, this method's emission peaks were 0.15 to 0.9 eV too low.", "That near the valence-band top, and at so high a charge, (+3/+2) may not lie in the gap at all, given the error of the correction for the cell's size.", "The size correction reaches 1.5 eV in the first supercell, so the energy at a charge of +3 is less sure. The level (+3/+2) lies inside r²SCAN's own valence band, and would leave the gap if it moved with that edge to HSE06's. Places off the site weren't searched at a charge of +3, and so small an ion may lie lower at one. Only the nearest neighbours are listed, so longer bonds may be left out."]}, "run_times": {"this_property": ["Our DFT code, r²SCAN single point (8 atoms, 75 k-points): 7 s on 4 vCPUs (AMD EPYC).", "Our DFT code, HSE06 single point with band energies (8 atoms, 75 k-points, bands at 3 k-points): 36 s on 16 vCPUs (AMD EPYC).", "Our DFT code, r²SCAN single point with band energies (8 atoms, 5×5×5 k-mesh, bands at 4 k-points): 8 s on 4 vCPUs (AMD EPYC).", "Our DFT code, r²SCAN DFPT Γ-point phonons, permittivity and Born charges with their ground state (8 atoms, 5×5×5 k-mesh, further k-points of its own for the field's response): 20 s on 16 vCPUs (AMD EPYC).", "pydefect, finite-size charge corrections, 36 runs: 2 to 3 s each on 4 vCPUs, summing to 81 s.", "Its runs, timed or not, include those on the perfect crystal, and any on an element, but not those behind its hull of competing phases."]}}